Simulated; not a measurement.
{"formula": "SrLaGa3O7", "space_group": "Cmm2", "property": "point defect", "of": {"defect": "N on O's site", "site": ["O", "8f", 0.1264, 0.2918, 0.7114]}, "method": {"name": "r²SCAN supercell at one k-point, searched from several starting structures in PBEsol, corrected for its size, and set against HSE06's band edges", "program": "VASP 6.6.1, with our DFT code for the band edges and the permittivity, and pydefect 0.10.1 for the correction", "known_error": "Twenty-four acceptors' levels were 0.26 eV from measured ones on average, and mostly too deep; formation energies were 0.5 eV off for Schottky and Frenkel pairs, nearly all in halides, and a like calculation of neutral oxygen vacancies was 0.8 eV off."}, "notes": ["Only the nearest neighbours are listed, so longer bonds may be left out.", "The remaining notes are on the crystal's structure and ground state.", "The gap in r²SCAN is typically 20 to 30% too narrow, by our tests."], "caution": "Some of these results are doubtful; see the notes after them.", "structure": {"cell": {"a": 11.395, "b": 11.372, "c": 5.336}, "sites": [["Sr", "4e", 0, 0.1616, 0], ["La", "4d", 0.3364, 0, 0.0173], ["Ga", "4c", 0.25, 0.25, 0.51], ["Ga", "4d", 0.144, 0, 0.4751], ["Ga", "4e", 0, 0.3565, 0.5426], ["O", "2a", 0, 0, 0.3273], ["O", "2b", 0, 0.5, 0.7067], ["O", "4d", 0.1485, 0, 0.8119], ["O", "4e", 0, 0.3683, 0.205], ["O", "8f", 0.1264, 0.2918, 0.7114], ["O", "8f", 0.2158, 0.1241, 0.305]], "relaxed_in": "r²SCAN", "starting_structure": "a calculated one from the Alexandria database"}, "values": {"stable_charges": null, "transition_levels": null, "formation_energy_with_fermi_level_at_valence_band_top_eV": null, "formation_energy_with_fermi_level_in_mid_gap_eV": null}, "ground_state": {"method": "r²SCAN", "program": "our DFT code", "energy_above_hull_meV_per_atom": 0, "magnetic_order": "none"}, "notes_on_the_results": {"notes": ["Charges from +3 to −1 were calculated, in a supercell of 48 atoms whose images lie 9.7 Å apart. There, at one mean-value k-point, away from Γ, VASP relaxed 17 defect structures with PBEsol, and then, with r²SCAN, the best at each charge that the defect held. A relaxation stops, often at its first step in the second functional, once it is predicted to gain under 4 meV more in the first or 8 meV in the second, and that gain is counted. One that runs out of steps may have up to 50 meV left. The size correction (after Kumagai and Oba) uses a static permittivity of 9.1 to 14.4 by axis. Of three sites it is on the one that is lowest at a charge of −1, by 0.11 and 0.59 eV in PBEsol. Its other charges were started only there, and on another site its levels may differ. Of the six sites that O has, only three were calculated.", "The band edges are HSE06's, by our DFT code, 5.0 eV apart. Aligned by the mean electrostatic potential, HSE06's valence-band top lies 0.75 eV below r²SCAN's, and its conduction-band bottom 0.33 eV above r²SCAN's, whose gap is 3.97 eV with the supercell's settings. Unless it is said below, a deep level stays put while those edges move, so its depth changes by that edge's shift.", "The defect's levels aren't settled, since at a charge of +3 the whole cell rearranged. Started from the same rearrangement, the perfect supercell gains nothing that matters in PBEsol, so the rearrangement is the defect's own, and reaches too far for this cell.", "The study goes on without counting those runs of the defect, so none of the numbers below is settled. That leaves no calculated state at a charge of +3, though one there may be stable. It may lie far lower, so any formation energy below may be far too high, and any charge beyond those that were calculated is a guess. As the Fermi level rises through the gap, the defect's charge goes from +2 to 0, then −1. (+2/0) lies 1.51 eV above the valence-band top and 3.53 eV below the conduction-band bottom. It takes more than one electron at once, but there the charge +1 lies 0.06 eV higher, so near that a negative U isn't shown. (0/−1) lies 2.38 eV above the valence-band top and 2.66 eV below the conduction-band bottom. A missing state could only deepen the acceptor level.", "At a charge of −1, it has 2 Ga at 1.85 Å, 1 La at 2.52 Å and 1 Sr at 2.65 Å, where O had 2 Ga at 1.84 Å and 1 Sr at 2.58 Å, and lies 0.3 Å off the site. At a charge of 0, with one unpaired electron and 81% of the atoms' spin on one N, it has 2 Ga at 1.90 Å and 1 La at 2.74 Å, where O had 2 Ga at 1.84 Å, 1 Sr at 2.58 Å and 1 La at 2.91 Å (of which 1 Sr is now 2.81 Å away). At a charge of +2, with one unpaired electron and 87% of the atoms' spin on one N and one O, it has 1 O at 1.36 Å and 2 Ga at 1.93 to 1.99 Å, where O had 2 Ga at 1.84 Å and 1 Sr at 2.58 Å (of which 1 Sr is now 2.88 Å away), and lies 0.7 Å off the site, and one O atom has moved 1.6 Å towards the defect's site.", "Formation energy, not settled: 2.29 eV with the Fermi level in mid-gap (−0.60 eV at the valence-band top and −0.23 eV at the conduction-band bottom), under the conditions of growth that favour the defect most, with chemical potentials, counted from the elements at 0 K, of −1.03 eV for N and −3.56 eV for O, in equilibrium with N₂ gas at 1000 K and 1 bar, solid GaN from the Materials Project, solid La₄Ga₂O₉ from the Materials Project and solid Sr₃Ga₄O₉ from the Materials Project. Where the energy is below zero, the defect would form until it had moved the Fermi level.", "At a charge of 0 the defect can capture an electron from the conduction-band bottom, which frees 2.66 eV. Its luminescence isn't settled, since its levels aren't, so these numbers are only for information. The atoms then move, by 4.4 amu^½ Å in mass-weighted distance, and give 1.09 eV to phonons, so the emission peaks at 1.57 eV. Of that relaxation, 0.45 eV is the correction for the cell's size, mostly for the ions' polarisation beyond it. The motion and its forces are only those within the cell. By the forces that set off that motion, the phonons' mean energy is 50 meV, and so the Huang–Rhys factor is 22. That makes the band 0.55 eV wide at half its height in the cold, and 0.64 eV at 300 K. The two states' parabolas cross 0.57 eV up, which is the classical barrier to capture without light. Any error in HSE06's gap passes into these energies.", "At a charge of +3 and +2 at least one starting structure didn't settle, or rearranged the whole cell, and is left out.", "These further numbers aren't settled. A state at a charge of +3 isn't counted, since the whole cell rearranged. If it is counted, then by r²SCAN's own states, at +3, +2, +1, 0 and −1, the uncounted state at a charge of +3 misses being stable by 0.10 eV."]}, "run_times": {"this_property": ["Our DFT code, r²SCAN single point (24 atoms, 24 k-points): 16 s on 4 vCPUs (AMD EPYC).", "Our DFT code, HSE06 single point with band energies (24 atoms, 16 k-points, bands at 1 k-point): 93 s on 16 vCPUs (AMD EPYC).", "Our DFT code, r²SCAN single point with band energies (24 atoms, 54 k-points, bands at 4 k-points): 26 s on 4 vCPUs (AMD EPYC).", "Our DFT code, r²SCAN DFPT Γ-point phonons, permittivity and Born charges with their ground state (24 atoms, 24 k-points, further k-points of its own for the field's response): 74 s on 16 vCPUs (AMD EPYC).", "pydefect, finite-size charge corrections, 21 runs: 2 to 3 s each on 4 vCPUs (Intel Xeon), summing to 44 s.", "Its runs, timed or not, include those on the perfect crystal, and any on an element, but not those behind its hull of competing phases."]}}